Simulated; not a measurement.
{"formula": "BaIn2Te4", "space_group": "Cccm", "property": "Seebeck coefficient against doping and temperature", "of": {"carriers": "holes"}, "method": {"name": "Boltzmann equation at a constant relaxation time, on r²SCAN's bands with spin–orbit coupling and without rVV10", "program": "The DFT code and BoltzTraP2 26.3.1", "known_error": "In our only tests with gaps over 1 eV in r²SCAN, on three oxides and TiCoSb, whose gaps reach 2.2 eV, it fell short of all 14 measured coefficients, typically by a third. Our checks add no k-points between the lines that a note describes, so a value can occasionally be off by several times what they show, above all where many bands cross near an edge, as in a supercell."}, "notes": ["Each mass is that of one parabolic band with as many holes and the same conductivity or Seebeck coefficient.", "The values without an axis are for grains of all orientations side by side.", "While one sign of carrier conducts, the coefficient depends on how the relaxation time changes with energy, and not on its length. The second set of values has scattering in proportion to the density of states, which in doped crystals missed measurements by more, nearly always falling short, and sometimes had the wrong sign.", "The highest power factor is sought among the dopings of 10¹⁷ to 10²¹ per cm³ that give the coefficient the carriers' own sign, and leave the Fermi level within 0.5 eV of the gap.", "Doping only moves the Fermi level in the static crystal's bands, which is crude at 10²¹ per cm³. Phonon drag and polarons are left out, and whether the crystal can be so doped or so heated isn't calculated.", "The remaining notes are on the crystal's structure and ground state.", "The gap in r²SCAN+rVV10 is typically 20 to 30% too narrow, by our tests.", "With spin–orbit coupling a gap in r²SCAN+rVV10 is usually too narrow, so it needn't be nearer the real one than the gap without."], "caution": "Some of these results are doubtful; see the notes after them.", "structure": {"cell": {"a": 7.177, "b": 12.089, "c": 12.185}, "sites": [["Ba", "4a", 0, 0, 0.25], ["In", "8l", 0.0017, 0.2611, 0], ["Te", "8k", 0.25, 0.25, 0.1787], ["Te", "8l", 0.2343, 0.9284, 0]], "relaxed_in": "r²SCAN+rVV10", "starting_structure": "a calculated one from the Materials Project"}, "values": {"net_doping_per_cm3": [1e+18, 1e+19, 1e+20, 1e+21], "seebeck_coefficient_microvolt_per_K": {"300 K": [554, 357, 172, 44], "600 K": [640, 442, 247, 83], "900 K": [649, 488, 292, 110]}, "seebeck_coefficient_with_scattering_by_density_of_states_microvolt_per_K": {"300 K": [504, 309, 136, 19], "600 K": [594, 397, 205, 45], "900 K": [336, 438, 246, 68]}, "seebeck_coefficient_by_axis_microvolt_per_K": {"a": {"300 K": [550, 354, 171, 42], "600 K": [639, 441, 247, 81], "900 K": [655, 487, 291, 109]}, "b": {"300 K": [549, 353, 169, 45], "600 K": [639, 441, 247, 82], "900 K": [650, 487, 291, 109]}, "c": {"300 K": [569, 371, 175, 47], "600 K": [642, 444, 248, 88], "900 K": [638, 490, 294, 116]}}, "conductivity_over_relaxation_time_1e18_per_ohm_m_s": {"300 K": [0.028, 0.28, 2.7, 23], "600 K": [0.026, 0.26, 2.5, 22], "900 K": [0.024, 0.24, 2.3, 20]}, "conductivity_over_relaxation_time_by_axis_1e18_per_ohm_m_s": {"a": {"300 K": [0.04, 0.4, 3.8, 33], "600 K": [0.037, 0.37, 3.6, 31], "900 K": [0.034, 0.33, 3.3, 28]}, "b": {"300 K": [0.025, 0.25, 2.4, 21], "600 K": [0.023, 0.23, 2.3, 20], "900 K": [0.022, 0.21, 2.1, 18]}, "c": {"300 K": [0.018, 0.18, 1.9, 15], "600 K": [0.018, 0.18, 1.8, 15], "900 K": [0.017, 0.16, 1.6, 14]}}, "undoped_seebeck_coefficient_microvolt_per_K": {"600 K": -496, "900 K": -338}, "undoped_seebeck_coefficient_with_scattering_by_density_of_states_microvolt_per_K": {"600 K": -891, "900 K": -595}, "undoped_seebeck_coefficient_by_axis_microvolt_per_K": {"a": {"600 K": -399, "900 K": -285}, "b": {"600 K": -497, "900 K": -321}, "c": {"600 K": -620, "900 K": -424}}, "undoped_conductivity_over_relaxation_time_1e18_per_ohm_m_s": {"600 K": 0.00015, "900 K": 0.0085}, "undoped_conductivity_over_relaxation_time_by_axis_1e18_per_ohm_m_s": {"a": {"600 K": 0.00018, "900 K": 0.01}, "b": {"600 K": 0.00013, "900 K": 0.0074}, "c": {"600 K": 0.00014, "900 K": 0.0078}}, "undoped_carriers_of_each_sign_per_cm3": {"600 K": 1300000000000000.0, "900 K": 8.5e+16}, "fermi_level_below_the_valence_band_top_eV": {"300 K": [-0.1, -0.04, 0.03, 0.22], "600 K": [-0.26, -0.14, -0.01, 0.2], "900 K": [-0.44, -0.26, -0.07, 0.18]}, "conductivity_mass_in_electron_masses": {"300 K": [1.0, 1.0, 1.0, 1.2], "600 K": [1.1, 1.1, 1.1, 1.3], "900 K": [1.2, 1.2, 1.2, 1.4]}, "seebeck_mass_in_electron_masses": {"300 K": [1.6, 1.6, 1.6, 1.5], "600 K": [1.6, 1.6, 1.5, 1.5], "900 K": [1.5, 1.5, 1.5, 1.4]}, "highest_power_factor_over_relaxation_time_1e10_W_per_m_K2_s": {"300 K": 8.1, "600 K": 19, "900 K": 28}, "doping_at_that_power_factor_per_cm3": {"300 K": 1e+20, "600 K": 3e+20, "900 K": 5e+20}, "seebeck_coefficient_at_that_power_factor_microvolt_per_K": {"300 K": 144, "600 K": 154, "900 K": 167}, "gap_of_these_bands_eV": 1.07}, "ground_state": {"method": "r²SCAN+rVV10", "program": "dft", "energy_above_hull_meV_per_atom": 0, "magnetic_order": "none"}, "notes_on_the_results": {"notes": ["The undoped crystal's own electrons and holes change the coefficient by 10 μV/K or more up to 10¹⁸ per cm³ at 900 K, and the second set's often at heavier doping and lower temperature too. Those values hang on the gap, and on giving electrons and holes the same relaxation time. r²SCAN usually makes a gap too narrow. HSE06 gives these bands a gap of 1.40 eV.", "The bands have a gap of 1.07 eV, against a gap of 1.27 eV without spin–orbit coupling.", "The sums count the calculated bands' states within 1.2 eV of the band edges, with BoltzTraP2's limit on the Fermi function's argument (fd._FD_XMAX) set to 60. For the second set, our script finds the mean squared velocity at each energy in bins of 0.005 meV, on up to eight randomly shifted k-meshes.", "BoltzTraP2 interpolated the bands from 336 k-points that symmetry leaves distinct, and misses further points near the edges by about 1 meV. The crystal's lattice planes lie up to 12.2 Å apart, so each k-point near a band edge was put on a line of 12 across the zone, at right angles to those planes. As a check, the sums were repeated with lines of half as many, and with a Fourier series that is smoother from one line to the next, each time with other random shifts. That changes the given tables of Seebeck coefficients and conductivities by 2% or less, with a coefficient's size taken as at least 86 μV/K and at most 500.", "The undoped values hang on the gap, and the coefficient above all on the assumption that electrons and holes have the same relaxation time. At 600 and 900 K they hold only for a perfect crystal, since a real one's defects can outnumber so few carriers. At 300 K so few carriers cross the gap that they aren't given."]}, "run_times": {"this_property": ["r²SCAN single point, 2 runs (14 atoms): 12 s (16 k-points) and 16 s (81 k-points) on 4 vCPUs (Intel Xeon 6975P-C).", "r²SCAN single point with band energies, 3 runs (14 atoms, 16 k-points): from 12 s (bands at 17 k-points) to 31 s (bands at 8 k-points) on 4 vCPUs, summing to 67 s.", "r²SCAN+SOC single point with band energies (14 atoms, 16 k-points, bands at 20 k-points): 55 s on 4 vCPUs (Intel Xeon 6975P-C).", "r²SCAN+SOC single point with band energies, 3 runs (14 atoms, 16 k-points): from 68 s (bands at 57 k-points) to 6.7 min (bands at 194 k-points) on 16 vCPUs, summing to 9.1 min.", "BoltzTraP2, band interpolation and Boltzmann transport, 3 runs (14 atoms, 11 bands): from 7 s (336 irreducible k-points) to 8 s (264 irreducible k-points) on 4 vCPUs (AMD EPYC), summing to 22 s.", "Together these used 2.6 vCPU-hours."]}}